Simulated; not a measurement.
{"formula": "AlF3", "space_group": "Im-3", "property": "lattice thermal conductivity", "of": {"temperature_K": 600}, "method": {"name": "the phonons' Boltzmann equation with three-phonon, four-phonon and isotope scattering, and wave-like tunnelling between branches, on forces from r²SCAN", "program": "The DFT code, phono3py 4.13 and FourPhonon 1.3, with our own scripts for the force constants", "known_error": "In our test of r²SCAN near 300 K on 44 crystals that are bonded in three dimensions, it lay typically 13% above single crystals' measured values and 50% above polycrystals', and one in ten was off by a factor of 2."}, "notes": ["The conductivity is a mean over directions, for the perfect lattice as it is at 0 K, whether or not that survives to this temperature.", "The force constants were fitted to the forces in 54 randomly displaced supercells, with Born charges found by perturbation theory with r²SCAN.", "The strongest bonds set the cubic forces' share, which says little of a loosely held atom.", "The carriers' medians are weighted by the heat that each mode carries, and that of the free path needn't be the product of the other two. These medians follow whichever modes still carry the heat, so more scattering can raise them.", "Branches are counted from the lowest at each wavevector.", "The phonons' mesh has 343 wavevectors, and a listed mode's share of the heat is that of all its equivalent wavevectors together. The modes nearest Γ also stand for the longer waves that the mesh misses, so their shares, and those of the lowest frequencies, depend on the mesh.", "Tunnelling between branches is in the conductivity, and is left out of the shares of the heat and of the medians.", "Wavevectors q are in the reciprocal axes of the conventional cell.", "The remaining notes are on the crystal's structure and ground state.", "The gap of a halide in r²SCAN is typically 25 to 35% too narrow, by our tests."], "structure": {"cell": {"a": 7.064}, "sites": [["Al", "8c", 0.25, 0.25, 0.25], ["F", "24g", 0, 0.2125, 0.2829]], "relaxed_in": "r²SCAN", "starting_structure": "a calculated one from the Open Quantum Materials Database"}, "values": {"conductivity_W_per_m_K": 8.0, "isotopically_pure_conductivity_W_per_m_K": 8.0, "conductivity_in_100_nm_grains_W_per_m_K": 7.4, "frequency_below_which_heat_is_carried_in_100_nm_grains_cm-1": {"50%": 204, "90%": 491}, "percent_of_heat_by_the_lowest_three_branches_in_100_nm_grains": 27, "lattice_thermal_diffusivity_mm2_per_s": 2.3, "isochoric_heat_capacity_MJ_per_m3_K": 3.46, "heat_carriers": {"median_free_path_nm": 3.5, "median_speed_km_per_s": 3.5, "median_lifetime_ps": 1.2, "percent_of_heat_capacity_that_carries_half_the_heat": 10.0}, "frequency_below_which_heat_is_carried_cm-1": {"50%": 193, "90%": 480}, "percent_of_heat_by_frequency_cm-1": {"0 to 100": 23, "100 to 200": 29, "200 to 300": 15, "300 to 400": 15, "400 to 500": 11, "500 to 600": 6, "over 600": 3}, "percent_of_heat_by_branch": {"1": 16, "2": 8, "3": 7, "4": 3, "5": 4, "6": 3, "7 to 48": 60}, "modes_that_carry_the_most_heat": [{"branch": 1, "at": "q = (1/7, 1/7, 0)", "equivalent_wavevectors": 12, "frequency_cm-1": 40, "speed_km_per_s": 4.2, "lifetime_ps": 20, "percent_of_heat": 7.5}, {"branch": 3, "at": "q = (1/7, 1/7, 0)", "equivalent_wavevectors": 12, "frequency_cm-1": 62, "speed_km_per_s": 6.0, "lifetime_ps": 3.1, "percent_of_heat": 2.6}, {"branch": 1, "at": "q = (2/7, 2/7, 0)", "equivalent_wavevectors": 12, "frequency_cm-1": 80, "speed_km_per_s": 4.1, "lifetime_ps": 6.7, "percent_of_heat": 1.7}, {"branch": 1, "at": "q = (2/7, 1/7, 1/7)", "equivalent_wavevectors": 24, "frequency_cm-1": 74, "speed_km_per_s": 4.2, "lifetime_ps": 2.7, "percent_of_heat": 1.6}, {"branch": 1, "at": "q = (2/7, 0, 0)", "equivalent_wavevectors": 6, "frequency_cm-1": 55, "speed_km_per_s": 3.8, "lifetime_ps": 12, "percent_of_heat": 1.5}, {"branch": 2, "at": "q = (2/7, 0, 0)", "equivalent_wavevectors": 6, "frequency_cm-1": 55, "speed_km_per_s": 3.8, "lifetime_ps": 12, "percent_of_heat": 1.5}, {"branch": 3, "at": "q = (2/7, 1/7, 1/7)", "equivalent_wavevectors": 24, "frequency_cm-1": 99, "speed_km_per_s": 4.8, "lifetime_ps": 1.6, "percent_of_heat": 1.3}, {"branch": 2, "at": "q = (1/7, 1/7, 0)", "equivalent_wavevectors": 12, "frequency_cm-1": 50, "speed_km_per_s": 4.7, "lifetime_ps": 2.0, "percent_of_heat": 1.1}], "heat_capacity_weighted_anharmonic_linewidth_percent_of_frequency": 2.9, "cubic_forces_at_classical_thermal_displacements_percent_of_harmonic": 19, "four_phonon_percent_of_heat_carrying_phonons_scattering": 13, "tunnelling_percent_of_conductivity": 17}, "ground_state": {"method": "r²SCAN", "program": "dft", "energy_above_hull_meV_per_atom": 0, "magnetic_order": "none"}, "notes_on_the_results": {"notes": ["The conductivity would be 13% higher without four-phonon scattering, and 3% lower in the relaxation-time approximation.", "Our own correction for the longest sound waves, which phono3py's mesh samples poorly, gives 5% of the conductivity.", "The grains' walls are taken to scatter every phonon. The conductivity in grains includes 1.4 W/(m K) of tunnelling, which was calculated again with the walls' scattering added to the modes' widths.", "Tunnelling isn't calculated again for the mean values without four-phonon scattering and with one isotope of each element, but is held at 1.4 W/(m K).", "By the fitted force constants, the lowest optical mode at Γ is 87 cm⁻¹, with 100% of its kinetic energy on F; and the lowest mode of the waves that double the cell, at H, is 106 cm⁻¹, with 100% of its kinetic energy on F. A mode can be low because its atoms are heavy, so these shares needn't show which atom is held most loosely.", "A separate calculation of its harmonic spectrum, by frozen waves, found no imaginary mode at its own wavevectors."]}, "run_times": {"this_property": ["Drawing of randomly displaced supercells: 2 s on 4 vCPUs (AMD EPYC).", "r²SCAN single point, 30 runs: from 5 s (80 atoms, 4 k-points) to 12 s (80 atoms, 9 k-points) on 16 vCPUs (AMD EPYC), summing to 3.6 min.", "r²SCAN single point, 28 runs: from 8 s (48 atoms, 4 k-points) to 13 s (48 atoms, 2×2×2 k-mesh) on 4 vCPUs (AMD EPYC), summing to 5.0 min.", "r²SCAN DFPT permittivity and Born charges with their ground state (16 atoms, 4×4×4 k-mesh, further k-points of its own for the field's response): 7 s on 16 vCPUs (AMD EPYC).", "phono3py and FourPhonon, phonon Boltzmann transport with three-phonon scattering and randomly sampled four-phonon processes, after a fit of force constants to given forces (16 atoms, 343 three-phonon q-points): 1.8 min on 16 vCPUs (AMD EPYC).", "Together these used 1.8 vCPU-hours."]}}